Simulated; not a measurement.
{"formula": "Ba8BiSb3I4", "space_group": "R-3m", "property": "relaxed structure and formation energy", "method": {"name": "r²SCAN+rVV10", "program": "dft"}, "notes": ["A learned potential took the relaxation's first steps, and DFT finished it. No distortion of lower symmetry was looked for, except any that an order of spins or orbitals brings, so the crystal may be unstable against one.", "The values with spin–orbit coupling rest on a further run, with no atom moved. All the others leave it out.", "The hull is built from a list of measured and predicted phases of these elements, in the same method. Most of those were relaxed by a learned potential and then loosely by DFT, which in a few left the potential's cell as it was.", "Without spin–orbit coupling, which lowers free atoms of Tl, Pb, Bi and Po, the cohesive energy is too high.", "A label such as Ba1 counts that element's sites, in the structure's order.", "Our list of phases has no other structure of this formula, so none was compared.", "Its two gaps alone don't show whether spin–orbit coupling has inverted the bands.", "Without spin–orbit coupling, the gap in r²SCAN+rVV10 of a compound of Pb, Bi or Po can be far wider than the real one, as it is in PbTe and Bi₂Te₃.", "With spin–orbit coupling a gap in r²SCAN+rVV10 is usually too narrow, unless the bands are inverted, so it needn't be nearer the real one than the gap without."], "caution": "Some of these results are doubtful; see the notes after them.", "structure": {"cell": {"a": 10.129, "c": 24.539}, "sites": [["Ba", "6c", 0, 0, 0.2603], ["Ba", "18h", 0.1656, 0.8344, 0.5933], ["Bi", "3a", 0, 0, 0], ["Sb", "9e", 0.5, 0, 0], ["I", "3b", 0, 0, 0.5], ["I", "9d", 0.5, 0, 0.5]], "relaxed_in": "r²SCAN+rVV10", "before_relaxation": {"source": "a calculated one from the Alexandria database", "space_group": "R-3m", "cell": {"a": 10.202, "c": 25.219}, "sites": [["Ba", "6c", 0, 0, 0.2615], ["Ba", "18h", 0.165, 0.835, 0.5941], ["Bi", "3a", 0, 0, 0], ["Sb", "9e", 0.5, 0, 0], ["I", "3b", 0, 0, 0.5], ["I", "9d", 0.5, 0, 0.5]]}}, "values": {"formation_energy_eV_per_atom": -1.648, "energy_above_hull_meV_per_atom": 0, "cohesive_energy_eV_per_atom": 3.81, "band_gap_eV": 1.12, "density_g_per_cm3": 4.98, "volume_Å3_per_atom": 45.42, "magnetic_order": "none", "formation_energy_with_spin_orbit_eV_per_atom": -1.64, "band_gap_with_spin_orbit_eV": 0.79, "dimensions_of_bonding": 3, "is_polar": false, "nearest_neighbours_Å": {"Ba–Sb": 3.43, "Ba–Bi": 3.45, "Ba–I": 3.7}, "neighbours": {"Ba1": "3 Sb at 3.43 Å and 3 I at 3.72 Å", "Ba2": "2 Sb at 3.43 Å, 1 Bi at 3.45 Å and 3 I (1 at 3.70 and 2 at 3.72 Å)", "Bi": "6 Ba at 3.45 Å [octahedron, angles 85 to 95°]", "Sb": "6 Ba at 3.43 Å [octahedron, angles 85 to 95°]", "I1": "6 Ba at 3.70 Å [IBa₆ octahedron, angles 86 to 94°]", "I2": "6 Ba at 3.72 Å [IBa₆ octahedron, angles 86 to 94°]"}, "lowest_mixture_of_other_formulas": [{"formula": "Ba2SbI", "space_group": "R-3m", "share_of_atoms": 0.625, "formation_energy_eV_per_atom": -1.67, "structure_is_from": "OQMD"}, {"formula": "Ba6Bi2SbI3", "space_group": "C2/m", "share_of_atoms": 0.375, "formation_energy_eV_per_atom": -1.611, "structure_is_from": "Alexandria"}], "energy_above_that_mixture_meV_per_atom": 0}, "notes_on_the_results": {"notes": ["Through its 3 I, each Ba shares edges with 3 Ba, and corners with 9 Ba (Ba–I–Ba 86 to 180°). That count leaves out Bi and Sb.", "The formation energy is relative to bcc Ba, rhombohedral Bi, rhombohedral Sb and solid I₂.", "The relaxed crystal is itself among the listed phases, one from Alexandria.", "No moments survive from a start with parallel spins.", "Whether the band gap is direct is left open, since the calculated cell is nearly 4 copies of a smaller one, whose bands it folds together."], "on_the_method": {"known_error": "On compounds with a large volume per atom in our tests, it missed measured formation enthalpies by 0.06 eV per atom and volumes by 1.7% on average. Its competing phases and elements may have used any of our builds. Put on one zero, their energies agreed within 0.13 meV per atom in nine of ten, but about one magnetic run in fifty ended in another state."}}, "run_times": {"relaxation_and_ground_state": ["The learned potential PET-MAD, first guess at the structure, which DFT may not use (16 atoms): 13 s on 4 vCPUs (AMD EPYC).", "r²SCAN+rVV10 single point, 2 runs (16 atoms): 20 s (2×2×2 k-mesh) and 34 s (16 k-points, spin-polarised) on 4 vCPUs (Intel Xeon).", "r²SCAN+rVV10 relaxation, 2 runs (16 atoms): 15 s (16 k-points, 6 steps) and 23 s (4×4×4 k-mesh, 2 steps) on 16 vCPUs (Intel Xeon).", "r²SCAN+rVV10 single point with band energies (16 atoms, 16 k-points, bands at 13 k-points): 15 s on 16 vCPUs (Intel Xeon).", "r²SCAN+rVV10 single point with band energies (16 atoms, 16 k-points, bands at 3 k-points): 20 s on 4 vCPUs (Intel Xeon).", "r²SCAN+rVV10+SOC single point with band energies, 2 runs (16 atoms, 2×2×2 k-mesh): 9 s (bands at 6 k-points) and 10 s (with a search for the band edges over many further k-points) on 16 vCPUs (AMD EPYC).", "Together these used 25 vCPU-minutes."]}}